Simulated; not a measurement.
{"material": "Hf0.5Zr0.5O2 with Pr on 18.8% of the cation sites and compensating vacancies on 4.69% of the O sites, stress-free", "series": ["Hf0.5Zr0.5O2 with 6 X on cation sites and 3 anion vacancies, in a cell of 32 formula units, stress-free: the element X changes", "Hf0.5Zr0.5O2 with 2n Pr on cation sites and n anion vacancies, in a cell of 32 formula units, stress-free: the number n changes", "Fluorite oxides with 6 Pr on cation sites and 3 anion vacancies, in a cell of 32 formula units, stress-free: the host changes"], "method": "Plane-wave PAW DFT in our DFT code, with static nuclei, in a neutral periodic cell of 32 formula units, Hf13Zr13Pr6O61. Structures were searched with the learned potential PET-MAD, which also proposed the steps, and relaxed on r²SCAN+rVV10's forces at the k-point (¼, ¼, ¼). Values in r²SCAN, PBEsol and LDA are each relaxed again in that functional, on its own lattice, and HSE06's are single points on the r²SCAN+rVV10 structures. Energies, gaps and charges are taken on four k-points that include Γ, after a search for lower electronic states, which also tries spin in the main method, and in the others if the gap is narrow. A gap is between the last filled and the first empty level there, a defect's included. The smooth cutoff is centred at 570 eV, or 510 eV in HSE06. The cell's edges are free and its angles held. The polar phase's long axis is a, its polar and spacer layers alternate along b, and its polar axis is c. Space groups are those of the pure oxides. The starting state was tested for a plateau by relaxing its atoms further, towards 0.001 eV/Å, and then its cell if they moved, and any fall of over 0.5 meV per formula unit was kept. The reversed states and any minimum on a route weren't tested so. The cations are in one fixed quasi-random arrangement. The 4f shell of Pr is held in the core. Coordinations are Hoppe's effective ones, with their weighted bond lengths. The dopants' and vacancies' sites aren't searched again in the reversed state, so it can differ in energy. Uniform reversal is a climbing elastic band on which the rows of anions along c are held in step, as is the ions' net shift along a and b. The atoms are otherwise free. A barrier is its top over the starting state. That top wasn't tested for a second unstable direction, so a lower way may lie beside it. The polarisation is half the charge that a reversal moves along c, by Berry phases. Those phases, and the images' and the reversed state's energies, are at (¼, ¼, ¼). The steepest slope is the field along c at which the band's own path would run downhill throughout. Nothing is relaxed in a field, so it only estimates the intrinsic coercive field. Real films switch by nuclei and moving walls, at lower fields.", "known_errors": ["The checks against measurements give mean differences, for r²SCAN+rVV10 unless another method is named. Our marks were set beforehand. A value's is in brackets, and changes between compositions or stresses have to be within 50% of their size, with 80% going the right way.", "The polarisation by the tetragonal route, against spontaneous ones inferred from Y-doped HfO2 films: 12% off on 3 values (mark 20%). This met our marks.", "That polarisation, against √3 times the remanent one of (111) HfO2 films with Ce, Y or Zr: 2.1 times as large on 5 values (mark 20%); the changes are 46% off; 2 of 2 go the right way. This missed our marks. A remanent value counts only the part of a film that is polar and switches.", "The steepest slope of a uniform reversal's energy against its polarisation, on the route where it's least, against the coercive fields along c of (111) HfO2 films with Ce, Y or Zr: 7.7 times as large on 5 values (mark 50%). This missed our marks. Films switch by nuclei and moving walls.", "Barriers have no measured values. Other dopants weren't checked, nor the effects of vacancies or strain.", "VASP's r²SCAN+rVV10 differs by 4% on 22 barriers (of 74 meV per formula unit on average).", "In undoped crystals, on 24 barriers (of 106 meV per formula unit on average), the differences from the RPA are 5% for r²SCAN+rVV10, 7% for r²SCAN, 5% for PBEsol, 9% for LDA and 12% for HSE06.", "The free path is searched twice, the second time harder, and the lower sound one is kept. ", "Our DFT code warns that the Berry phases' mesh is coarse, but 2×2×4 k-points changed 15 polarisations by 0.3% at most.", "Another quasi-random arrangement of the dopants changed 48 uniform barriers by 11% on average, and 37 meV per formula unit at most."], "doubts": ["Some of these results are doubtful; see the notes after them."], "starting_state": {"r²SCAN+rVV10": {"a_b_c_A": [5.262, 5.155, 5.183], "volume_per_cation_site_A3": 35.14, "by_element": {"Pr": {"coordination": 7.3, "bond_A": 2.401, "bader_charge_e": 2.22}, "Hf": {"coordination": 6.5, "bond_A": 2.129, "bader_charge_e": 2.72}, "Zr": {"coordination": 6.4, "bond_A": 2.141, "bader_charge_e": 2.68}, "O": {"coordination": 3.3, "bond_A": 2.16, "bader_charge_e": -1.37}}, "mean_anion_shifts_from_fluorite_A": {"tetragonal_along_a": 0.236, "polar_along_c": 0.164, "antipolar_along_c": 0.176}}, "gap_eV": {"r²SCAN+rVV10": 4.04, "HSE06": 5.17}}, "uniform_reversal": {"by the tetragonal structure": {"motion": "The threefold oxygens go back through their fluorite sites, and the same layers end polar.", "no_band_to_a_reversed_state": "In r²SCAN+rVV10 the reversed state relaxed to a structure nearer to the tetragonal phase. It ended 0.43 Å rms from the pure tetragonal phase, with 7 atoms over 0.7 Å from its sites, and 30% of the way to the antipolar phase.", "r²SCAN+rVV10": {"tetragonal_minimum": "a distorted one, in which only 49% of the Hf and Zr that could have eight bonds keep them", "anions'_mean_travel_against_the_cations_A": 0.105, "effective_charge_of_an_anion_over_that_travel_e": -2.07, "images": {"charge_switched_uC_per_cm2": [0.0, 2.6, 5.4, 8.7, 12.0, 15.6, 18.8], "energy_meV_per_formula_unit": [0.0, 1.7, 5.1, 6.7, 5.0, 0.1, -2.8], "largest_force_left_eV_per_A": 0.05}}, "top": {"r²SCAN+rVV10": {"a_b_c_A": [5.228, 5.168, 5.187], "volume_per_cation_site_A3": 35.04, "by_element": {"Pr": {"coordination": 7.3, "bond_A": 2.399, "bader_charge_e": 2.22}, "Hf": {"coordination": 6.4, "bond_A": 2.128, "bader_charge_e": 2.72}, "Zr": {"coordination": 6.4, "bond_A": 2.147, "bader_charge_e": 2.68}, "O": {"coordination": 3.3, "bond_A": 2.163, "bader_charge_e": -1.37}}, "mean_anion_shifts_from_fluorite_A": {"tetragonal_along_a": 0.194, "polar_along_c": 0.111, "antipolar_along_c": 0.111}}, "gap_eV": {"r²SCAN+rVV10": 4.25, "HSE06": 5.38}}}, "with the layers changing roles": {"motion": "The spacer layers turn polar as the polar ones turn into spacers. Halfway is the Pbcn structure, or the tetragonal one where the antipolar shift vanishes.", "no_band_to_a_reversed_state": "In r²SCAN+rVV10 the reversed state relaxed to a structure nearer to the tetragonal phase. It ended 0.34 Å rms from the pure tetragonal phase, with 5 atoms over 0.7 Å from its sites, and 22% of the way to the polar phase."}, "across the cation planes": {"motion": "The threefold oxygens go on through a plane of cations, by the Pbcm structure. That moves charge the opposite way to the other two routes.", "no_band_to_a_reversed_state": "In r²SCAN+rVV10 the reversed state relaxed to a structure nearer to the tetragonal phase. It ended 0.41 Å rms from the pure tetragonal phase, with 8 atoms over 0.7 Å from its sites, and 23% of the way to the polar phase."}}, "notes_on_the_results": {"doubts": ["The cell that is listed as the polar phase is strongly distorted, and lies 44% of the way to the tetragonal phase. The other energies count from it.", "In PBEsol, the polar phase distorted past our own limits for counting it as that phase, or changed its variant. It ended 0.36 Å rms from the pure polar phase, with 6 atoms over 0.7 Å from its sites, and 45% of the way to the tetragonal phase.", "In LDA, the polar phase relaxed to a structure nearer to the tetragonal phase. It ended 0.32 Å rms from the pure tetragonal phase, with 3 atoms over 0.7 Å from its sites, and 22% of the way to the polar phase."]}, "run_times": ["tighter r²SCAN+rVV10 relaxations of the phases in our DFT code, 11 runs (93 atoms): 70 to 119 s each on 8 vCPUs (AMD EPYC 9755).", "one route's r²SCAN+rVV10 relaxations and elastic bands in our DFT code, with starts and steps from PET-MAD, 3 runs (93 atoms): 417 to 1,544 s each on 8 vCPUs (AMD EPYC 9755).", "r²SCAN+rVV10 single points in our DFT code, with a search for lower electronic states and Bader charges (93 atoms): 1,319 s on 8 vCPUs (AMD EPYC 9755).", "the phases, bands and saddle relaxed again in r²SCAN, in our DFT code, with steps from PET-MAD (93 atoms): 286 s on 8 vCPUs (Intel Xeon).", "tighter r²SCAN relaxations of the phases in our DFT code (93 atoms): 243 s on 8 vCPUs (AMD EPYC 9755).", "r²SCAN single points in our DFT code, with a search for lower electronic states (93 atoms): 282 s on 8 vCPUs (AMD EPYC 9755).", "the phases, bands and saddle relaxed again in PBEsol, in our DFT code, with steps from PET-MAD (93 atoms): 240 s on 8 vCPUs (Intel Xeon).", "tighter PBEsol relaxations of the phases in our DFT code (93 atoms): 255 s on 8 vCPUs (AMD EPYC 9755).", "PBEsol single points in our DFT code, with a search for lower electronic states (93 atoms): 147 s on 8 vCPUs (AMD EPYC 9755).", "the phases, bands and saddle relaxed again in LDA, in our DFT code, with steps from PET-MAD (93 atoms): 428 s on 8 vCPUs (Intel Xeon).", "tighter LDA relaxations of the phases in our DFT code (93 atoms): 111 s on 8 vCPUs (AMD EPYC 9755).", "LDA single points in our DFT code, with a search for lower electronic states (93 atoms): 128 s on 8 vCPUs (AMD EPYC 9755).", "HSE06 single points in our DFT code, with a search for lower electronic states (93 atoms): 38 s on one H100.", "r²SCAN+rVV10 single points in our DFT code, with a search for lower electronic states and Berry phases (93 atoms): 441 s on 8 vCPUs (AMD EPYC 9755).", "r²SCAN+rVV10 single points in our DFT code, with a search for lower electronic states, 2 runs (93 atoms): 304 to 341 s each on 8 vCPUs (AMD EPYC 9755)."]}